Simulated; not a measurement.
{"what": "the Si 2p and O 1s XPS lines at a defect", "defect": "a dangling bond on Si, backed by three Si (a centre of the Pb family)", "place": "0.9 Å into the Si from interface 1, Si(001) under SiO₂", "stack": "SiO₂ on Si(001) (model 3)", "series": ["XPS lines: the dangling bonds of one stack, in a stack of SiO₂ on Si(001) (model 3)", "XPS lines: the dangling bond left at site 106 in a stack of SiO₂ on Si(001) (model 3), and in stacks of the same bonding, by the channel's share of Ge", "XPS lines: the dangling bond left at site 106 in a stack of SiO₂ on Si(001) (model 3), and in stacks of the same bonding, by the stack's biaxial strain"], "model": "The clean cell has 208 atoms and is 10.9 × 10.9 Å in the plane. It repeats 18 Å of Si and 12 Å of amorphous SiO₂, with no vacuum. In the plane the Si has r²SCAN's lattice constant (a = 5.444 Å). The film is one small, fully bonded network of about 2.2 g/cm³, which stands in for the glass. The channel's atoms with one, two and three bonds to O number 2, 5 and 2 at interface 1, and 2, 5 and 0 at interface 2. The cell is one of 48 networks that were annealed by switching bonds under a model of springs, with six H atoms on chosen sorts of site. The learned potential PET-MAD relaxed the lowest, and r²SCAN chose among eight for a low energy, a clean gap, a small field in the channel and a usual density. The cell was aged until 47 anneals and pushes with PET-MAD proposed nothing that r²SCAN put 0.01 eV lower. r²SCAN then relaxed its atoms and its period. A real interface has many local structures, and this is only one. The disorder of so small a cell leaves a built-in field of about 0.5 V/nm in the film, in HSE06, which shifts its levels with depth.", "method": "XPS binding energies by ΔSCF in VASP 6.6.1, with plane waves to 420 eV and PAW potentials, in the screened hybrid HSE06, the meta-GGA r²SCAN and the GGA PBEsol, each self-consistent. A binding energy is the total energy with one core electron taken from one atom, less the ground state's, with the atoms held. The valence electrons relax about the hole. The hole is spherical and has no spin, and the other core electrons are frozen, so there are no multiplets, spin–orbit splittings, satellites or widths. The structures were relaxed beforehand in our DFT code's HSE06. The runs have the one k-point (¼, ¼, ¼). The electron leaves the cell, and the hole's periodic images are removed by this study's own solution of Komsa and Pasquarello's model, with the layers' calculated optical permittivities. That leaves a lone hole at its nearest interface, with the thick layer on each side going on for ever, and with any layer of under 8.5 Å between them as it is. No layer has free carriers. The defect has the lowest form that a search found near its site, from starts that were built by rule or proposed by learned potentials. It's named as it was built, and its bonds show what it became. Only a few of the added and near atoms have a hole. Most near ones were picked for a bond to an added atom or for the largest change of their potential in our DFT code, so they aren't typical. Each charge has the spin that a search for lower electronic states found in our DFT code, and keeps it with the hole. Of the charges that stayed at the defect, those given are up to three that HSE06 has lowest as the Fermi level crosses the gap of Si, with the one at its top, and the neutral one of a bare O vacancy. None under −4 was tried, and those over +4 only for some impurities and added protons. The defect's own images are removed by that model too, with static permittivities, and its cell is lined up with the clean stack at the far atoms. The PAW files are H, O and Si_GW. VASP's warning from BRMIX comes once, as a charged cell's run starts from neutral atoms' densities, and is harmless there. Where mixing didn't settle, a run went on by direct minimisation, and any error from FEXCP is that first try's.", "known_errors": "Against measurements, this study's HSE06 values (r²SCAN's at metals) were off on average by 0.32 eV (28.4%) in 55 shifts of atoms at interfaces or defects (with the right sign in 50 of the 51 of 0.3 eV or more), 0.33 eV (12.1%) in 16 shifts between layers (with the right sign in 16 of the 16 of 0.3 eV or more) and 0.42 eV (42% of a typical shift of 1 eV) in 38 lines counted from another element's or from a metal's Fermi level. Our marks are 25% with nine right signs in ten for each of the first two groups, and 0.5 eV for the third. By those, the first misses. Without GeO₂'s values, whose miss led us to change Ge's PAW file, the first group was 0.29 eV (26.6%) off, and the first misses. 49 more measured values have no calculated one. A measured peak's assignment to a bonding is itself often inferred, and some were measured on another shell, as Ga's and Ge's 3d. Of the shifts in the first two groups, Si's 36 were 0.20 eV (10.8%) off; O's 12 were 0.50 eV (32.1%) off. As a test of the frozen core, HSE06's shifts between gas molecules were set against all-electron ΔSCF in PySCF: Si 2p was, on average over 5 shifts, 0.26 eV (12%) too large; O 1s was, on average over 15 shifts, 0.02 eV (1%) off. In r²SCAN, a cell of twice the area moved six shifts in three clean stacks by up to 0.04 eV (4% of a shift of 1 eV), and a 4 × 4 mesh of k-points by up to 0.01. A shift between two layers includes this model's interface dipole. Its error can only be judged from the band offsets, which have the functional's own error too. In our DFT code's HSE06 its barrier for holes from Si into amorphous SiO₂, as a mean over its interfaces, is 0.69 eV (15%) under the median of 4 laboratories' measurements. Over this study's defects the size checks average 0.02, 0.03 and 0.07 eV at charges 0, ±1 and ±2 (about 9, 3 and 6% of the initial-state changes), though far-reaching forms have none. At ±3 and ±4, where few have one, the correction for the defect's images averages 0.4 eV (25%). No higher charge has one, so those are the least sure. ", "notes": ["An unpaired electron splits the lines of the atoms that it lies on, and the values are of the mean.", "No value is given where it wasn't run, as r²SCAN's hole had drawn electrons into an empty level. That is so in HSE06 for Si100 in charge 0.", "No value is given where the hole pulls an empty level under the filled ones, and draws electrons into it, which sudden photoemission need not do. That is so in r²SCAN and PBEsol for Si100 in charge 0.", "No value is given where the far atoms' levels don't move as a lone hole would move them, so that its images can't be removed. That is so in PBEsol for O174 in charge 0."], "conventions": "A shift is positive where the binding energy is higher, and counts from a layer's mean line in the clean stack: Si 2p from that of the Si and O 1s from that of the amorphous SiO₂. A mean line is that of the layer's regular inner atoms, with their mean initial state and the mean screening of up to three of them. A shift's initial-state part is that of the core's Kohn–Sham level in the ground state, and its final-state part is the rest, which comes from how the hole is screened. Each binding energy is calculated as a difference from the same line in a gas, and put on an absolute scale by the measured Si 2p at 107.3 eV in SiH₄ (as given in Ozaki, arXiv:1607.05544, 2016) and O 1s at 539.9 eV in H₂O (as given in Huang, J. Chem. Theory Comput., 20, 7990, 2024). A shift uses no measured value. The valence edge of Si is its bulk's, at the layer's middle in the clean stack, in each functional's own bands, and a crystal's includes spin–orbit coupling. Its distance from this cell's last filled level is our DFT code's, with r²SCAN's for PBEsol. A measurement from the Fermi level is higher by that level's height over the edge. An IAO charge is an atom's charge in our DFT code's intrinsic atomic orbitals, in HSE06, without the hole. Atoms keep their numbers in the clean stack. A depth counts from the plane that divides two layers, which an interface's own atoms can lie on either side of. Both interfaces are Si(001) under SiO₂. Added atoms follow the last. A change is an atom's binding energy with the defect, less its own in the clean stack. Places in Å count from the defect's centre, with z across the layers. A size check is what a cell of twice the area, relaxed again, would add to a line's initial-state part, going by the potential at that atom in our DFT code's HSE06. The values don't include it.", "mean_lines_of_the_clean_stack": [{"line": "Si 2p", "layer": "Si", "inner_atoms": 72, "of_which_a_hole_counts_in_the_mean": 1, "shift_eV": "the zero", "Si 2p binding energy from the valence edge of Si, eV": {"HSE06": 99.15, "r²SCAN": 99.28, "PBEsol": 99.6}, "standard_deviation_of_their_initial_state_shifts_in_PBEsol_eV": 0.08, "slope_of_the_layer's_initial_state_shifts_along_z_in_PBEsol_eV_per_nm": -0.02, "part of the line that is screening by the other layers, in the continuum model, eV": 0.02}, {"line": "Si 2p", "layer": "amorphous SiO₂", "inner_atoms": 17, "of_which_a_hole_counts_in_the_mean": 3, "shift_eV": {"HSE06": 4.18, "r²SCAN": 4.29, "PBEsol": 3.9}, "Si 2p binding energy from the valence edge of Si, eV": {"HSE06": 103.33, "r²SCAN": 103.57, "PBEsol": 103.5}, "standard_deviation_of_their_initial_state_shifts_in_PBEsol_eV": 0.23, "slope_of_the_layer's_initial_state_shifts_along_z_in_PBEsol_eV_per_nm": 0.71, "part of the line that is screening by the other layers, in the continuum model, eV": -0.23}, {"line": "O 1s", "layer": "amorphous SiO₂", "inner_atoms": 27, "of_which_a_hole_counts_in_the_mean": 3, "shift_eV": "the zero", "O 1s binding energy from the valence edge of Si, eV": {"HSE06": 532.31, "r²SCAN": 532.62, "PBEsol": 532.79}, "standard_deviation_of_their_initial_state_shifts_in_PBEsol_eV": 0.16, "slope_of_the_layer's_initial_state_shifts_along_z_in_PBEsol_eV_per_nm": 0.71, "part of the line that is screening by the other layers, in the continuum model, eV": -0.23}], "the_same_atoms_in_the_clean_stack": [{"atom": "Si100", "place": "0.9 Å into the Si from interface 1", "bonds_angstrom": {"H106": 1.488, "Si105": 2.307, "Si92": 2.325, "Si93": 2.361}, "iao_charge": 0.04, "Si 2p shift, eV": {"HSE06": 0.0, "r²SCAN": 0.02, "PBEsol": -0.04}, "parts_of_PBEsol's_shift_eV": {"initial_state": -0.34, "final_state": 0.3}}, {"atom": "O174", "place": "1.5 Å into the amorphous SiO₂ from interface 1", "bonds_angstrom": {"Si135": 1.625, "Si105": 1.654}, "bond_angles_degrees": [132], "iao_charge": -0.91, "O 1s shift, eV": {"HSE06": -0.81, "r²SCAN": -0.82, "PBEsol": -0.83}, "parts_of_PBEsol's_shift_eV": {"initial_state": 0.0, "final_state": -0.83}}], "with_the_defect": [{"charge": "0", "net_spin_moment_mu_B": 1, "hirshfeld_spins_in_dft's_HSE06": {"Si100": 0.57}, "Fermi levels at which our DFT code's HSE06 has it lowest of the charges that stayed at the defect, in eV over the valence edge of Si where that layer comes nearest, in a gap of 1.13 eV": [0.0, 0.85], "place": "0.9 Å into the Si from interface 1", "atoms_with_a_hole": [{"atom": "Si100", "which": "0.0 Å from the defect's centre", "place": "0.9 Å into the Si from interface 1", "bonds_angstrom": {"Si105": 2.3, "Si92": 2.311, "Si93": 2.343}, "bond_angles_degrees": [102, 114, 114], "iao_charge": -0.08, "size_check_eV": 0.01}, {"atom": "O174", "which": "3.1 Å from the defect's centre", "place": "1.5 Å into the amorphous SiO₂ from interface 1", "bonds_angstrom": {"Si135": 1.625, "Si105": 1.65}, "bond_angles_degrees": [132], "iao_charge": -0.91, "O 1s shift, eV": {"HSE06": -0.83, "r²SCAN": -0.86}, "change_eV": {"HSE06": -0.01, "r²SCAN": -0.03}, "size_check_eV": 0.0}], "near_atoms_angstrom": {"Si100": [0.0, 0.0, 0.0], "Si105": [1.33, -1.06, 1.55], "Si92": [-1.21, -1.45, -1.34], "Si93": [1.56, 1.29, -1.18], "O174": [1.96, 0.21, 2.4], "O200": [0.73, -2.08, 2.69], "Si82": [0.18, 2.68, -2.47], "O107": [-2.96, 2.11, -0.71], "Si83": [-2.59, -0.18, -2.73], "Si99": [-2.24, -3.06, 0.03], "Si103": [2.87, -2.48, 0.41], "Si84": [0.26, -2.73, -2.66], "Si87": [2.87, -0.09, -2.61], "Si101": [3.24, 2.43, 0.06], "O190": [-2.97, -2.41, 1.33], "O208": [-1.02, -4.01, 0.56], "O108": [-1.69, 3.87, 0.39]}, "PBEsol's initial-state changes of the near atoms' lines, with no hole, eV": {"Si100 2p": 0.12, "Si105 2p": 0.04, "Si92 2p": 0.01, "Si93 2p": 0.0, "O174 1s": -0.01, "O200 1s": 0.01, "Si82 2p": -0.01, "O107 1s": 0.02, "Si83 2p": 0.0, "Si99 2p": -0.01, "Si103 2p": 0.05, "Si84 2p": 0.0, "Si87 2p": 0.0, "Si101 2p": -0.01, "O190 1s": -0.01, "O208 1s": -0.01, "O108 1s": 0.0}}, {"charge": "−1", "net_spin_moment_mu_B": 0, "Fermi levels at which our DFT code's HSE06 has it lowest of the charges that stayed at the defect, in eV over the valence edge of Si where that layer comes nearest, in a gap of 1.13 eV": [0.85, 1.13], "place": "0.7 Å into the Si from interface 1", "atoms_with_a_hole": [{"atom": "Si100", "which": "0.0 Å from the defect's centre", "place": "0.7 Å into the Si from interface 1", "bonds_angstrom": {"Si105": 2.311, "Si92": 2.347, "Si93": 2.384}, "bond_angles_degrees": [92, 101, 101], "iao_charge": -0.32, "Si 2p shift, eV": {"HSE06": -1.56, "r²SCAN": -1.51, "PBEsol": -1.35}, "parts_of_PBEsol's_shift_eV": {"initial_state": -1.41, "final_state": 0.06}, "change_eV": {"HSE06": -1.55, "r²SCAN": -1.53, "PBEsol": -1.31}, "parts_of_PBEsol's_change_eV": {"initial_state": -1.07, "final_state": -0.24}, "size_check_eV": -0.01}, {"atom": "O174", "which": "3.1 Å from the defect's centre", "place": "1.5 Å into the amorphous SiO₂ from interface 1", "bonds_angstrom": {"Si135": 1.614, "Si105": 1.675}, "bond_angles_degrees": [131], "iao_charge": -0.92, "O 1s shift, eV": {"HSE06": -1.53, "r²SCAN": -1.52, "PBEsol": -1.44}, "parts_of_PBEsol's_shift_eV": {"initial_state": -0.56, "final_state": -0.88}, "change_eV": {"HSE06": -0.71, "r²SCAN": -0.69, "PBEsol": -0.61}, "parts_of_PBEsol's_change_eV": {"initial_state": -0.56, "final_state": -0.05}, "size_check_eV": -0.03}], "near_atoms_angstrom": {"Si100": [0.0, 0.0, 0.0], "Si105": [1.51, -1.25, 1.22], "Si92": [-0.84, -1.61, -1.48], "Si93": [1.74, 0.95, -1.32], "O174": [2.25, -0.06, 2.14], "O200": [0.97, -2.31, 2.4], "O107": [-2.76, 1.95, -1.01], "Si82": [0.46, 2.4, -2.67], "Si83": [-2.29, -0.46, -2.91], "Si99": [-1.94, -3.27, -0.23], "O108": [-1.46, 3.65, 0.15], "O190": [-2.71, -2.68, 1.09], "Si101": [3.47, 2.15, -0.19], "Si135": [1.89, 0.52, 3.6], "Si103": [3.1, -2.7, 0.17], "Si84": [0.51, -2.96, -2.86], "O172": [0.91, 1.81, 3.66]}, "PBEsol's initial-state changes of the near atoms' lines, with no hole, eV": {"Si100 2p": -1.07, "Si105 2p": -0.61, "Si92 2p": -0.5, "Si93 2p": -0.48, "O174 1s": -0.56, "O200 1s": -0.55, "O107 1s": -0.34, "Si82 2p": -0.36, "Si83 2p": -0.37, "Si99 2p": -0.38, "O108 1s": -0.34, "O190 1s": -0.37, "Si101 2p": -0.36, "Si135 2p": -0.42, "Si103 2p": -0.39, "Si84 2p": -0.4, "O172 1s": -0.36}}], "agreement_of_the_functionals_on_the_changes": {"margin": 0.1, "all methods": {"on_each_atom's_sign": {"agree": 2, "disagree": 0, "too_close_to_tell": 1}, "on_each_pair's_order": {"agree": 3, "disagree": 0}}, "r²SCAN against HSE06": {"on_each_atom's_sign": {"agree": 2, "disagree": 0, "too_close_to_tell": 1}, "on_each_pair's_order": {"agree": 3, "disagree": 0}, "mean_difference": 0.00667, "mean_absolute_difference_as_percent_of_the_mean_size": 2.6, "mean_absolute_difference_in_changes_between_atoms_as_percent_of_their_mean_size": 2.6}, "PBEsol against HSE06": {"on_each_atom's_sign": {"agree": 2, "disagree": 0}, "on_each_pair's_order": {"agree": 1, "disagree": 0}, "mean_difference": 0.17, "mean_absolute_difference_as_percent_of_the_mean_size": 15.0, "mean_absolute_difference_in_changes_between_atoms_as_percent_of_their_mean_size": 16.7}}, "median minutes for one hole on 32 CPUs, with each functional starting from the last one's orbitals": {"PBEsol": 2.3, "r²SCAN": 3.3, "HSE06": 11.5}, "run_times": ["single points of the ground state in VASP, in PBEsol, then r²SCAN, then HSE06, 3 runs (207 to 208 atoms): 1,091 to 1,826 s each on 32 vCPUs (AMD EPYC).", "single points with a core hole in VASP, in PBEsol, then r²SCAN, then HSE06, 12 runs (207 to 208 atoms): 613 to 1,906 s each on 32 vCPUs (AMD EPYC, Intel Xeon).", "single points with a core hole in VASP, in PBEsol, then r²SCAN (207 atoms): 376 s on 32 vCPUs (AMD EPYC)."]}